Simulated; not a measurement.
{"material": "amorphous P₀.₇Y₀.₃O₂.₂ on GaN", "family": "amorphous insulators on GaN and silicon carbide", "design": {"channel": "GaN", "host": "P", "guest": "Y", "share": 0.3, "nitrogen": 0}, "what": "one periodic stack of amorphous P₀.₇Y₀.₃O₂.₂ and GaN(0001), with two interfaces", "formula": "Ga120Y11H18N120O88P25", "method": "Quenched from the melt with the learned potential PET-MAD, and partly relaxed in r²SCAN with the channel's inner planes held. The barriers use this stack's line-up, HSE06 edges for the channel, and dielectric-dependent PBE0 edges for the vibrating glass. The channel is two mirrored halves, whose backs are capped with hydrogen and face each other across a gap.", "check_against_measurements": {"summary": "Barriers for holes were compared with 18 photoemission values from three groups, mostly of simple oxides on GaN. A change of insulator within one group's values was 0.63 eV off, against 1.03 eV for predicting no change, but among the metal oxides alone it was hardly better than predicting no change. Barriers for electrons failed the same check (1.6 eV off, no better than no change), and oxynitrides, the interface's own dipole and the other properties are unchecked.", "properties": {"barrier for holes": {"bar": "missed, with an error in a change of 0.63 eV, where 0.5 was allowed and predicting no change gives 1.03", "least_change_taken_as_resolved": "0.65 eV"}}, "failed": {"barrier for electrons": "an error in a change of 1.63 eV, against a bar of 0.50 and 1.60 for predicting no change"}}, "known_limit": "Against 12 measured cases on GaN and SiC, ten of this method's conduction edges were within about 0.8 eV, as often high as low. MgO's was about 3 eV too low, and that of an oxide of Al and Ti 1.5 eV too high. So a change in the barrier for electrons between insulators was no better than predicting none.", "caveats": ["By our own rule, a cell is partly crystallised if its cations' strongest Bragg peak is over half a perfect crystal's. Glassy ones have 0.15 to 0.4 of it, and some lie between.", "The hybrid's gaps of these glasses can miss those of real films by about 2 eV either way. Silica's is 9.9 eV against a measured 8.9 (Afanas'ev and Stesmans, 2000), and MgO's barriers on GaN are 2.3 eV for holes and 0.1 for electrons, against a measured 1.2 and 2.8 (Supardan and colleagues, 2019)."], "quench_ps": 13.8, "partly_crystallised": false, "strongest_bragg_peak_of_the_cations": 0.283, "barriers_ev": {"electrons": 4.366, "holes": 1.589}, "r2scan_gap_at_one_k_point_ev": 1.851, "largest_force_left_ev_angstrom": 0.537, "structure_from_learned_potential": {"lattice_angstrom": [[9.567, 5.524, 0.0], [-9.567, 5.524, 0.0], [0.0, 0.0, 47.585]], "sites_fractional": [["Ga", 0.9988, 0.4974, 0.5876], ["Ga", 0.1673, 0.8379, 0.5866], ["Ga", 0.9982, 0.9986, 0.5866], ["Ga", 0.1654, 0.3312, 0.5903], ["Ga", 0.331, 0.6655, 0.5924], ["Ga", 0.3382, 0.1664, 0.587], ["Ga", 0.4973, 0.4942, 0.592], ["Ga", 0.6552, 0.8246, 0.5878], ["Ga", 0.4977, 0.9976, 0.5913], ["Ga", 0.6696, 0.3369, 0.5879], ["Ga", 0.84, 0.6668, 0.59], ["Ga", 0.8328, 0.1636, 0.5886], ["N", 0.1664, 0.6677, 0.5765], ["N", 0.3375, 0.0003, 0.575], ["N", 0.17, 0.1677, 0.5759], ["N", 0.3325, 0.5, 0.578], ["N", 0.4914, 0.8316, 0.5757], ["N", 0.504, 0.3364, 0.575], ["N", 0.6675, 0.66, 0.5777], ["N", 0.825, 0.9925, 0.5755], ["N", 0.6654, 0.1651, 0.5777], ["N", 0.8361, 0.5012, 0.5748], ["N", 0.9986, 0.8345, 0.5743], ["N", 0.9996, 0.3299, 0.5753], ["Ga", 0.1675, 0.6667, 0.5352], ["Ga", 0.3347, 0.0001, 0.5344], ["Ga", 0.1676, 0.1676, 0.5347], ["Ga", 0.3336, 0.5006, 0.5361], ["Ga", 0.4978, 0.833, 0.5351], ["Ga", 0.501, 0.3349, 0.5346], ["Ga", 0.6669, 0.6647, 0.5357], ["Ga", 0.8316, 0.9987, 0.5346], ["Ga", 0.666, 0.1659, 0.5355], ["Ga", 0.834, 0.5007, 0.5344], ["Ga", 0.9992, 0.833, 0.534], ["Ga", 0.0003, 0.3328, 0.5347], ["N", 0.0, 0.5, 0.5216], ["N", 0.1667, 0.8333, 0.5216], ["N", 0.0, 0.0, 0.5216], ["N", 0.1667, 0.3333, 0.5216], ["N", 0.3333, 0.6667, 0.5216], ["N", 0.3333, 0.1667, 0.5216], ["N", 0.5, 0.5, 0.5216], ["N", 0.6667, 0.8333, 0.5216], ["N", 0.5, 0.0, 0.5216], ["N", 0.6667, 0.3333, 0.5216], ["N", 0.8333, 0.6667, 0.5216], ["N", 0.8333, 0.1667, 0.5216], ["Ga", 0.0, 0.5, 0.4805], ["Ga", 0.1667, 0.8333, 0.4805], ["Ga", 0.0, 0.0, 0.4805], ["Ga", 0.1667, 0.3333, 0.4805], ["Ga", 0.3333, 0.6667, 0.4805], ["Ga", 0.3333, 0.1667, 0.4805], ["Ga", 0.5, 0.5, 0.4805], ["Ga", 0.6667, 0.8333, 0.4805], ["Ga", 0.5, 0.0, 0.4805], ["Ga", 0.6667, 0.3333, 0.4805], ["Ga", 0.8333, 0.6667, 0.4805], ["Ga", 0.8333, 0.1667, 0.4805], ["N", 0.1667, 0.6667, 0.467], ["N", 0.3333, 1.0, 0.467], ["N", 0.1667, 0.1667, 0.467], ["N", 0.3333, 0.5, 0.467], ["N", 0.5, 0.8333, 0.467], ["N", 0.5, 0.3333, 0.467], ["N", 0.6667, 0.6667, 0.467], ["N", 0.8333, 1.0, 0.467], ["N", 0.6667, 0.1667, 0.467], ["N", 0.8333, 0.5, 0.467], ["N", 0.0, 0.8333, 0.467], ["N", 1.0, 0.3333, 0.467], ["Ga", 0.1667, 0.6667, 0.4259], ["Ga", 0.3333, 1.0, 0.4259], ["Ga", 0.1667, 0.1667, 0.4259], ["Ga", 0.3333, 0.5, 0.4259], ["Ga", 0.5, 0.8333, 0.4259], ["Ga", 0.5, 0.3333, 0.4259], ["Ga", 0.6667, 0.6667, 0.4259], ["Ga", 0.8333, 1.0, 0.4259], ["Ga", 0.6667, 0.1667, 0.4259], ["Ga", 0.8333, 0.5, 0.4259], ["Ga", 0.0, 0.8333, 0.4259], ["Ga", 1.0, 0.3333, 0.4259], ["N", 0.0, 0.5, 0.4124], ["N", 0.1667, 0.8333, 0.4124], ["N", 0.0, 0.0, 0.4124], ["N", 0.1667, 0.3333, 0.4124], ["N", 0.3333, 0.6667, 0.4124], ["N", 0.3333, 0.1667, 0.4124], ["N", 0.5, 0.5, 0.4124], ["N", 0.6667, 0.8333, 0.4124], ["N", 0.5, 0.0, 0.4124], ["N", 0.6667, 0.3333, 0.4124], ["N", 0.8333, 0.6667, 0.4124], ["N", 0.8333, 0.1667, 0.4124], ["Ga", 0.0, 0.5, 0.3713], ["Ga", 0.1667, 0.8333, 0.3713], ["Ga", 0.0, 0.0, 0.3713], ["Ga", 0.1667, 0.3333, 0.3713], ["Ga", 0.3333, 0.6667, 0.3713], ["Ga", 0.3333, 0.1667, 0.3713], ["Ga", 0.5, 0.5, 0.3713], ["Ga", 0.6667, 0.8333, 0.3713], ["Ga", 0.5, 0.0, 0.3713], ["Ga", 0.6667, 0.3333, 0.3713], ["Ga", 0.8333, 0.6667, 0.3713], ["Ga", 0.8333, 0.1667, 0.3713], ["N", 0.1667, 0.6667, 0.3579], ["N", 0.3333, 1.0, 0.3579], ["N", 0.1667, 0.1667, 0.3579], ["N", 0.3333, 0.5, 0.3579], ["N", 0.5, 0.8333, 0.3579], ["N", 0.5, 0.3333, 0.3579], ["N", 0.6667, 0.6667, 0.3579], ["N", 0.8333, 1.0, 0.3579], ["N", 0.6667, 0.1667, 0.3579], ["N", 0.8333, 0.5, 0.3579], ["N", 0.0, 0.8333, 0.3579], ["N", 1.0, 0.3333, 0.3579], ["H", 0.3333, 1.0, 0.3364], ["H", 0.1667, 0.1667, 0.3364], ["H", 0.3333, 0.5, 0.3364], ["H", 0.5, 0.8333, 0.3364], ["H", 0.6667, 0.6667, 0.3364], ["H", 0.6667, 0.1667, 0.3364], ["H", 0.8333, 0.5, 0.3364], ["H", 0.0, 0.8333, 0.3364], ["H", 1.0, 0.3333, 0.3364], ["Ga", 0.9993, 0.4923, 0.0022], ["Ga", 0.1721, 0.8306, 0.0001], ["Ga", 0.9901, 0.9904, 0.9978], ["Ga", 0.1623, 0.3291, 0.0019], ["Ga", 0.3308, 0.6641, 0.001], ["Ga", 0.3334, 0.1655, 0.0005], ["Ga", 0.5004, 0.4995, 0.003], ["Ga", 0.6638, 0.8292, 0.0006], ["Ga", 0.5156, 0.0053, 0.9987], ["Ga", 0.6615, 0.3313, 0.003], ["Ga", 0.8336, 0.6647, 0.0012], ["Ga", 0.8108, 0.152, 0.9953], ["N", 0.1635, 0.6621, 0.0143], ["N", 0.3404, 0.0003, 0.0116], ["N", 0.1609, 0.158, 0.0115], ["N", 0.3315, 0.4977, 0.0137], ["N", 0.4982, 0.8301, 0.0134], ["N", 0.4953, 0.3308, 0.0157], ["N", 0.6677, 0.6641, 0.015], ["N", 0.83, 0.9989, 0.0122], ["N", 0.6685, 0.1736, 0.0159], ["N", 0.8334, 0.4985, 0.0128], ["N", 0.0044, 0.8325, 0.0127], ["N", 0.9916, 0.3225, 0.0138], ["Ga", 0.1663, 0.6662, 0.0551], ["Ga", 0.3356, 0.0004, 0.0538], ["Ga", 0.1654, 0.1647, 0.054], ["Ga", 0.333, 0.5, 0.055], ["Ga", 0.5003, 0.8335, 0.0544], ["Ga", 0.4995, 0.3327, 0.0558], ["Ga", 0.6671, 0.6669, 0.0553], ["Ga", 0.8334, 0.0015, 0.0536], ["Ga", 0.668, 0.1673, 0.0554], ["Ga", 0.8334, 0.4999, 0.0548], ["Ga", 0.0011, 0.834, 0.0542], ["Ga", 0.9974, 0.3305, 0.0543], ["N", 0.0, 0.5, 0.068], ["N", 0.1667, 0.8333, 0.068], ["N", 0.0, 0.0, 0.068], ["N", 0.1667, 0.3333, 0.068], ["N", 0.3333, 0.6667, 0.068], ["N", 0.3333, 0.1667, 0.068], ["N", 0.5, 0.5, 0.068], ["N", 0.6667, 0.8333, 0.068], ["N", 0.5, 0.0, 0.068], ["N", 0.6667, 0.3333, 0.068], ["N", 0.8333, 0.6667, 0.068], ["N", 0.8333, 0.1667, 0.068], ["Ga", 0.0, 0.5, 0.1092], ["Ga", 0.1667, 0.8333, 0.1092], ["Ga", 0.0, 0.0, 0.1092], ["Ga", 0.1667, 0.3333, 0.1092], ["Ga", 0.3333, 0.6667, 0.1092], ["Ga", 0.3333, 0.1667, 0.1092], ["Ga", 0.5, 0.5, 0.1092], ["Ga", 0.6667, 0.8333, 0.1092], ["Ga", 0.5, 0.0, 0.1092], ["Ga", 0.6667, 0.3333, 0.1092], ["Ga", 0.8333, 0.6667, 0.1092], ["Ga", 0.8333, 0.1667, 0.1092], ["N", 0.1667, 0.6667, 0.1226], ["N", 0.3333, 1.0, 0.1226], ["N", 0.1667, 0.1667, 0.1226], ["N", 0.3333, 0.5, 0.1226], ["N", 0.5, 0.8333, 0.1226], ["N", 0.5, 0.3333, 0.1226], ["N", 0.6667, 0.6667, 0.1226], ["N", 0.8333, 1.0, 0.1226], ["N", 0.6667, 0.1667, 0.1226], ["N", 0.8333, 0.5, 0.1226], ["N", 0.0, 0.8333, 0.1226], ["N", 1.0, 0.3333, 0.1226], ["Ga", 0.1667, 0.6667, 0.1637], ["Ga", 0.3333, 1.0, 0.1637], ["Ga", 0.1667, 0.1667, 0.1637], ["Ga", 0.3333, 0.5, 0.1637], ["Ga", 0.5, 0.8333, 0.1637], ["Ga", 0.5, 0.3333, 0.1637], ["Ga", 0.6667, 0.6667, 0.1637], ["Ga", 0.8333, 1.0, 0.1637], ["Ga", 0.6667, 0.1667, 0.1637], ["Ga", 0.8333, 0.5, 0.1637], ["Ga", 0.0, 0.8333, 0.1637], ["Ga", 1.0, 0.3333, 0.1637], ["N", 0.0, 0.5, 0.1772], ["N", 0.1667, 0.8333, 0.1772], ["N", 0.0, 0.0, 0.1772], ["N", 0.1667, 0.3333, 0.1772], ["N", 0.3333, 0.6667, 0.1772], ["N", 0.3333, 0.1667, 0.1772], ["N", 0.5, 0.5, 0.1772], ["N", 0.6667, 0.8333, 0.1772], ["N", 0.5, 0.0, 0.1772], ["N", 0.6667, 0.3333, 0.1772], ["N", 0.8333, 0.6667, 0.1772], ["N", 0.8333, 0.1667, 0.1772], ["Ga", 0.0, 0.5, 0.2183], ["Ga", 0.1667, 0.8333, 0.2183], ["Ga", 0.0, 0.0, 0.2183], ["Ga", 0.1667, 0.3333, 0.2183], ["Ga", 0.3333, 0.6667, 0.2183], ["Ga", 0.3333, 0.1667, 0.2183], ["Ga", 0.5, 0.5, 0.2183], ["Ga", 0.6667, 0.8333, 0.2183], ["Ga", 0.5, 0.0, 0.2183], ["Ga", 0.6667, 0.3333, 0.2183], ["Ga", 0.8333, 0.6667, 0.2183], ["Ga", 0.8333, 0.1667, 0.2183], ["N", 0.1667, 0.6667, 0.2318], ["N", 0.3333, 1.0, 0.2318], ["N", 0.1667, 0.1667, 0.2318], ["N", 0.3333, 0.5, 0.2318], ["N", 0.5, 0.8333, 0.2318], ["N", 0.5, 0.3333, 0.2318], ["N", 0.6667, 0.6667, 0.2318], ["N", 0.8333, 1.0, 0.2318], ["N", 0.6667, 0.1667, 0.2318], ["N", 0.8333, 0.5, 0.2318], ["N", 0.0, 0.8333, 0.2318], ["N", 1.0, 0.3333, 0.2318], ["H", 0.3333, 1.0, 0.2532], ["H", 0.1667, 0.1667, 0.2532], ["H", 0.3333, 0.5, 0.2532], ["H", 0.5, 0.8333, 0.2532], ["H", 0.6667, 0.6667, 0.2532], ["H", 0.6667, 0.1667, 0.2532], ["H", 0.8333, 0.5, 0.2532], ["H", 0.0, 0.8333, 0.2532], ["H", 1.0, 0.3333, 0.2532], ["O", 0.6521, 0.189, 0.6551], ["Y", 0.9559, 0.5047, 0.8349], ["O", 0.1255, 0.8682, 0.8561], ["O", 0.9048, 0.7885, 0.7844], ["O", 0.8013, 0.3819, 0.9182], ["O", 0.4594, 0.5486, 0.9073], ["P", 0.624, 0.7288, 0.6478], ["O", 0.7768, 0.7637, 0.9194], ["O", 0.0927, 0.2276, 0.8831], ["O", 0.677, 0.7876, 0.9638], ["P", 0.9876, 0.2817, 0.8902], ["P", 0.5005, 0.3392, 0.9535], ["O", 0.8702, 0.8031, 0.8639], ["O", 0.2149, 0.9302, 0.723], ["O", 0.7343, 0.4349, 0.8239], ["P", 0.5109, 0.6331, 0.7011], ["P", 0.9853, 0.1449, 0.6376], ["O", 0.1182, 0.2864, 0.6291], ["P", 0.0305, 0.355, 0.9507], ["O", 0.9473, 0.7972, 0.724], ["Y", 0.9342, 0.5968, 0.9206], ["O", 0.1059, 0.6874, 0.6561], ["O", 0.6217, 0.3174, 0.9635], ["O", 0.7129, 0.3936, 0.6251], ["O", 0.6379, 0.796, 0.7595], ["O", 0.3997, 0.0475, 0.6717], ["O", 0.1703, 0.8846, 0.6241], ["O", 0.1826, 0.3832, 0.7858], ["O", 0.4833, 0.2316, 0.8268], ["O", 0.5966, 0.3127, 0.7809], ["P", 0.3762, 0.7621, 0.8449], ["O", 0.5904, 0.8642, 0.9003], ["O", 0.022, 0.8507, 0.6671], ["O", 0.9519, 0.1995, 0.7655], ["O", 0.2642, 0.6197, 0.6303], ["O", 0.1651, 0.9412, 0.7943], ["O", 0.2734, 0.4054, 0.8493], ["Y", 0.7498, 0.685, 0.7519], ["O", 0.3402, 0.2963, 0.8879], ["P", 0.9433, 0.1711, 0.7325], ["P", 0.4799, 0.4332, 0.8968], ["O", 0.2863, 0.2268, 0.6647], ["O", 0.4956, 0.7263, 0.844], ["O", 0.6385, 0.0488, 0.969], ["P", 0.084, 0.7913, 0.7279], ["O", 0.9216, 0.6863, 0.6254], ["Y", 0.2953, 0.0209, 0.8312], ["O", 0.3559, 0.7872, 0.8782], ["O", 0.5462, 0.2462, 0.7311], ["O", 0.4093, 0.899, 0.8316], ["P", 0.4049, 0.2839, 0.6444], ["P", 0.4931, 0.7726, 0.7535], ["O", 0.5619, 0.9709, 0.6833], ["P", 0.124, 0.5621, 0.6457], ["O", 0.9376, 0.936, 0.9596], ["Y", 0.4417, 0.0246, 0.7175], ["O", 0.9916, 0.3788, 0.8684], ["O", 0.3944, 0.8632, 0.9284], ["P", 0.6829, 0.3435, 0.6553], ["O", 0.0769, 0.6714, 0.7116], ["P", 0.5869, 0.367, 0.8126], ["O", 0.7702, 0.4713, 0.7435], ["O", 0.1562, 0.3529, 0.9632], ["P", 0.5185, 0.0326, 0.6597], ["Y", 0.657, 0.7252, 0.8794], ["O", 0.8557, 0.2267, 0.7189], ["P", 0.8073, 0.7968, 0.95], ["Y", 0.8852, 0.9065, 0.6902], ["Y", 0.9231, 0.4496, 0.716], ["O", 0.5113, 0.4736, 0.9645], ["P", 0.4719, 0.8938, 0.8988], ["O", 0.8352, 0.6761, 0.9616], ["O", 0.96, 0.3654, 0.8025], ["O", 0.3906, 0.6738, 0.7748], ["O", 0.4844, 0.9031, 0.7483], ["O", 0.0123, 0.4766, 0.9623], ["O", 0.8557, 0.1482, 0.627], ["O", 0.0018, 0.4729, 0.6262], ["O", 0.4142, 0.4067, 0.6271], ["O", 0.5948, 0.4886, 0.8754], ["O", 0.3185, 0.6714, 0.9624], ["P", 0.0441, 0.7952, 0.7888], ["O", 0.7911, 0.4255, 0.6766], ["O", 0.8813, 0.0159, 0.7279], ["O", 0.8526, 0.1568, 0.8984], ["O", 0.4474, 0.6951, 0.7224], ["O", 0.5014, 0.6895, 0.6711], ["O", 0.2031, 0.8211, 0.9617], ["O", 0.5208, 0.0462, 0.8944], ["O", 0.541, 0.3369, 0.6635], ["O", 0.4003, 0.1753, 0.6237], ["O", 0.0338, 0.6864, 0.8091], ["O", 0.9452, 0.626, 0.8727], ["O", 0.1156, 0.4836, 0.6726], ["O", 0.2446, 0.634, 0.8347], ["P", 0.0399, 0.3599, 0.7773], ["O", 0.5201, 0.3554, 0.921], ["P", 0.227, 0.2708, 0.864], ["O", 0.5541, 0.4724, 0.7502], ["O", 0.0436, 0.451, 0.753], ["O", 0.7419, 0.8714, 0.6565], ["O", 0.0807, 0.7462, 0.7597], ["O", 0.06, 0.3728, 0.9185], ["P", 0.9955, 0.7887, 0.874], ["P", 0.2604, 0.7438, 0.9438], ["P", 0.0497, 0.7828, 0.6429], ["O", 0.4136, 0.4785, 0.7], ["O", 0.9961, 0.0229, 0.6248], ["O", 0.0283, 0.8207, 0.9051], ["O", 0.4972, 0.9681, 0.6302], ["O", 0.989, 0.1345, 0.6695], ["O", 0.0948, 0.2523, 0.7218], ["P", 0.6116, 0.3734, 0.7502], ["O", 0.5533, 0.7455, 0.6211], ["O", 0.6666, 0.6933, 0.7072], ["O", 0.2018, 0.1466, 0.8477], ["O", 0.3619, 0.2087, 0.9614], ["Y", 0.6977, 0.174, 0.9265], ["Y", 0.1983, 0.3418, 0.6837], ["Y", 0.363, 0.5276, 0.8098], ["O", 0.531, 0.4684, 0.8095], ["O", 0.6615, 0.6185, 0.6446], ["O", 0.1584, 0.654, 0.922], ["O", 0.8939, 0.2182, 0.9572]]}, "structure_after_r2scan": {"lattice_angstrom": [[9.567, 5.524, 0.0], [-9.567, 5.524, 0.0], [0.0, 0.0, 47.585]], "sites_fractional": [["Ga", 0.9994, 0.5007, 0.5894], ["Ga", 0.1665, 0.8384, 0.5877], ["Ga", 0.9994, 0.0002, 0.5869], ["Ga", 0.1646, 0.3319, 0.5887], ["Ga", 0.3305, 0.6663, 0.5909], ["Ga", 0.3382, 0.1682, 0.588], ["Ga", 0.4993, 0.4965, 0.5907], ["Ga", 0.6606, 0.8292, 0.5883], ["Ga", 0.4976, 0.9975, 0.5912], ["Ga", 0.6703, 0.3361, 0.5885], ["Ga", 0.8368, 0.6674, 0.593], ["Ga", 0.8351, 0.1653, 0.5895], ["N", 0.1661, 0.6691, 0.5763], ["N", 0.337, 0.0021, 0.5756], ["N", 0.1708, 0.1678, 0.5753], ["N", 0.3332, 0.5006, 0.5771], ["N", 0.4935, 0.8318, 0.5759], ["N", 0.5051, 0.3364, 0.5751], ["N", 0.6671, 0.6627, 0.5773], ["N", 0.828, 0.9961, 0.5754], ["N", 0.6666, 0.1648, 0.5778], ["N", 0.8355, 0.5032, 0.5759], ["N", 0.9965, 0.8336, 0.5754], ["N", 0.9985, 0.3328, 0.5753], ["Ga", 0.1668, 0.6669, 0.5353], ["Ga", 0.3347, 0.0007, 0.5349], ["Ga", 0.1678, 0.1673, 0.5346], ["Ga", 0.3336, 0.5006, 0.5357], ["Ga", 0.4982, 0.8333, 0.5352], ["Ga", 0.5011, 0.3345, 0.5347], ["Ga", 0.6674, 0.6656, 0.5358], ["Ga", 0.8322, 0.9996, 0.5347], ["Ga", 0.6665, 0.1661, 0.5358], ["Ga", 0.8344, 0.5016, 0.5353], ["Ga", 0.9987, 0.8326, 0.5349], ["Ga", 0.9998, 0.3334, 0.5349], ["N", 0.0, 0.5, 0.5216], ["N", 0.1667, 0.8333, 0.5216], ["N", 0.0, 0.0, 0.5216], ["N", 0.1667, 0.3333, 0.5216], ["N", 0.3333, 0.6667, 0.5216], ["N", 0.3333, 0.1667, 0.5216], ["N", 0.5, 0.5, 0.5216], ["N", 0.6667, 0.8333, 0.5216], ["N", 0.5, 0.0, 0.5216], ["N", 0.6667, 0.3333, 0.5216], ["N", 0.8333, 0.6667, 0.5216], ["N", 0.8333, 0.1667, 0.5216], ["Ga", 0.0, 0.5, 0.4805], ["Ga", 0.1667, 0.8333, 0.4805], ["Ga", 0.0, 0.0, 0.4805], ["Ga", 0.1667, 0.3333, 0.4805], ["Ga", 0.3333, 0.6667, 0.4805], ["Ga", 0.3333, 0.1667, 0.4805], ["Ga", 0.5, 0.5, 0.4805], ["Ga", 0.6667, 0.8333, 0.4805], ["Ga", 0.5, 0.0, 0.4805], ["Ga", 0.6667, 0.3333, 0.4805], ["Ga", 0.8333, 0.6667, 0.4805], ["Ga", 0.8333, 0.1667, 0.4805], ["N", 0.1667, 0.6667, 0.467], ["N", 0.3333, 1.0, 0.467], ["N", 0.1667, 0.1667, 0.467], ["N", 0.3333, 0.5, 0.467], ["N", 0.5, 0.8333, 0.467], ["N", 0.5, 0.3333, 0.467], ["N", 0.6667, 0.6667, 0.467], ["N", 0.8333, 1.0, 0.467], ["N", 0.6667, 0.1667, 0.467], ["N", 0.8333, 0.5, 0.467], ["N", 0.0, 0.8333, 0.467], ["N", 1.0, 0.3333, 0.467], ["Ga", 0.1667, 0.6667, 0.4259], ["Ga", 0.3333, 1.0, 0.4259], ["Ga", 0.1667, 0.1667, 0.4259], ["Ga", 0.3333, 0.5, 0.4259], ["Ga", 0.5, 0.8333, 0.4259], ["Ga", 0.5, 0.3333, 0.4259], ["Ga", 0.6667, 0.6667, 0.4259], ["Ga", 0.8333, 1.0, 0.4259], ["Ga", 0.6667, 0.1667, 0.4259], ["Ga", 0.8333, 0.5, 0.4259], ["Ga", 0.0, 0.8333, 0.4259], ["Ga", 1.0, 0.3333, 0.4259], ["N", 0.0, 0.5, 0.4124], ["N", 0.1667, 0.8333, 0.4124], ["N", 0.0, 0.0, 0.4124], ["N", 0.1667, 0.3333, 0.4124], ["N", 0.3333, 0.6667, 0.4124], ["N", 0.3333, 0.1667, 0.4124], ["N", 0.5, 0.5, 0.4124], ["N", 0.6667, 0.8333, 0.4124], ["N", 0.5, 0.0, 0.4124], ["N", 0.6667, 0.3333, 0.4124], ["N", 0.8333, 0.6667, 0.4124], ["N", 0.8333, 0.1667, 0.4124], ["Ga", 0.0, 0.5, 0.3713], ["Ga", 0.1667, 0.8333, 0.3713], ["Ga", 0.0, 0.0, 0.3713], ["Ga", 0.1667, 0.3333, 0.3713], ["Ga", 0.3333, 0.6667, 0.3713], ["Ga", 0.3333, 0.1667, 0.3713], ["Ga", 0.5, 0.5, 0.3713], ["Ga", 0.6667, 0.8333, 0.3713], ["Ga", 0.5, 0.0, 0.3713], ["Ga", 0.6667, 0.3333, 0.3713], ["Ga", 0.8333, 0.6667, 0.3713], ["Ga", 0.8333, 0.1667, 0.3713], ["N", 0.1667, 0.6667, 0.3579], ["N", 0.3333, 1.0, 0.3579], ["N", 0.1667, 0.1667, 0.3579], ["N", 0.3333, 0.5, 0.3579], ["N", 0.5, 0.8333, 0.3579], ["N", 0.5, 0.3333, 0.3579], ["N", 0.6667, 0.6667, 0.3579], ["N", 0.8333, 1.0, 0.3579], ["N", 0.6667, 0.1667, 0.3579], ["N", 0.8333, 0.5, 0.3579], ["N", 0.0, 0.8333, 0.3579], ["N", 1.0, 0.3333, 0.3579], ["H", 0.3333, 1.0, 0.3364], ["H", 0.1667, 0.1667, 0.3364], ["H", 0.3333, 0.5, 0.3364], ["H", 0.5, 0.8333, 0.3364], ["H", 0.6667, 0.6667, 0.3364], ["H", 0.6667, 0.1667, 0.3364], ["H", 0.8333, 0.5, 0.3364], ["H", 0.0, 0.8333, 0.3364], ["H", 1.0, 0.3333, 0.3364], ["Ga", 0.9986, 0.4917, 0.002], ["Ga", 0.1699, 0.8291, 0.9996], ["Ga", 0.9898, 0.9908, 0.9978], ["Ga", 0.1619, 0.3294, 0.002], ["Ga", 0.3314, 0.6652, 0.0009], ["Ga", 0.3328, 0.1655, 0.0001], ["Ga", 0.4998, 0.4993, 0.0026], ["Ga", 0.6633, 0.8289, 0.001], ["Ga", 0.515, 0.0049, 0.9985], ["Ga", 0.6604, 0.3307, 0.0025], ["Ga", 0.8323, 0.6647, 0.0004], ["Ga", 0.8093, 0.1504, 0.9952], ["N", 0.1634, 0.6615, 0.0142], ["N", 0.3388, 0.9992, 0.0111], ["N", 0.1606, 0.1582, 0.0116], ["N", 0.3315, 0.4983, 0.0136], ["N", 0.4985, 0.8306, 0.0136], ["N", 0.4945, 0.3304, 0.0156], ["N", 0.6672, 0.6631, 0.015], ["N", 0.8298, 0.999, 0.0126], ["N", 0.6679, 0.1734, 0.0158], ["N", 0.8327, 0.4986, 0.0125], ["N", 0.0033, 0.8319, 0.0125], ["N", 0.991, 0.3224, 0.0138], ["Ga", 0.1663, 0.6662, 0.0549], ["Ga", 0.3355, 0.0004, 0.0535], ["Ga", 0.1654, 0.1648, 0.0539], ["Ga", 0.3332, 0.5004, 0.0548], ["Ga", 0.5002, 0.8337, 0.0545], ["Ga", 0.4995, 0.3328, 0.0556], ["Ga", 0.6672, 0.6668, 0.0552], ["Ga", 0.8334, 0.0017, 0.0537], ["Ga", 0.668, 0.1675, 0.0553], ["Ga", 0.8332, 0.5001, 0.0545], ["Ga", 0.0008, 0.8338, 0.054], ["Ga", 0.9972, 0.3307, 0.0543], ["N", 0.0, 0.5, 0.068], ["N", 0.1667, 0.8333, 0.068], ["N", 0.0, 0.0, 0.068], ["N", 0.1667, 0.3333, 0.068], ["N", 0.3333, 0.6667, 0.068], ["N", 0.3333, 0.1667, 0.068], ["N", 0.5, 0.5, 0.068], ["N", 0.6667, 0.8333, 0.068], ["N", 0.5, 0.0, 0.068], ["N", 0.6667, 0.3333, 0.068], ["N", 0.8333, 0.6667, 0.068], ["N", 0.8333, 0.1667, 0.068], ["Ga", 0.0, 0.5, 0.1092], ["Ga", 0.1667, 0.8333, 0.1092], ["Ga", 0.0, 0.0, 0.1092], ["Ga", 0.1667, 0.3333, 0.1092], ["Ga", 0.3333, 0.6667, 0.1092], ["Ga", 0.3333, 0.1667, 0.1092], ["Ga", 0.5, 0.5, 0.1092], ["Ga", 0.6667, 0.8333, 0.1092], ["Ga", 0.5, 0.0, 0.1092], ["Ga", 0.6667, 0.3333, 0.1092], ["Ga", 0.8333, 0.6667, 0.1092], ["Ga", 0.8333, 0.1667, 0.1092], ["N", 0.1667, 0.6667, 0.1226], ["N", 0.3333, 1.0, 0.1226], ["N", 0.1667, 0.1667, 0.1226], ["N", 0.3333, 0.5, 0.1226], ["N", 0.5, 0.8333, 0.1226], ["N", 0.5, 0.3333, 0.1226], ["N", 0.6667, 0.6667, 0.1226], ["N", 0.8333, 1.0, 0.1226], ["N", 0.6667, 0.1667, 0.1226], ["N", 0.8333, 0.5, 0.1226], ["N", 0.0, 0.8333, 0.1226], ["N", 1.0, 0.3333, 0.1226], ["Ga", 0.1667, 0.6667, 0.1637], ["Ga", 0.3333, 1.0, 0.1637], ["Ga", 0.1667, 0.1667, 0.1637], ["Ga", 0.3333, 0.5, 0.1637], ["Ga", 0.5, 0.8333, 0.1637], ["Ga", 0.5, 0.3333, 0.1637], ["Ga", 0.6667, 0.6667, 0.1637], ["Ga", 0.8333, 1.0, 0.1637], ["Ga", 0.6667, 0.1667, 0.1637], ["Ga", 0.8333, 0.5, 0.1637], ["Ga", 0.0, 0.8333, 0.1637], ["Ga", 1.0, 0.3333, 0.1637], ["N", 0.0, 0.5, 0.1772], ["N", 0.1667, 0.8333, 0.1772], ["N", 0.0, 0.0, 0.1772], ["N", 0.1667, 0.3333, 0.1772], ["N", 0.3333, 0.6667, 0.1772], ["N", 0.3333, 0.1667, 0.1772], ["N", 0.5, 0.5, 0.1772], ["N", 0.6667, 0.8333, 0.1772], ["N", 0.5, 0.0, 0.1772], ["N", 0.6667, 0.3333, 0.1772], ["N", 0.8333, 0.6667, 0.1772], ["N", 0.8333, 0.1667, 0.1772], ["Ga", 0.0, 0.5, 0.2183], ["Ga", 0.1667, 0.8333, 0.2183], ["Ga", 0.0, 0.0, 0.2183], ["Ga", 0.1667, 0.3333, 0.2183], ["Ga", 0.3333, 0.6667, 0.2183], ["Ga", 0.3333, 0.1667, 0.2183], ["Ga", 0.5, 0.5, 0.2183], ["Ga", 0.6667, 0.8333, 0.2183], ["Ga", 0.5, 0.0, 0.2183], ["Ga", 0.6667, 0.3333, 0.2183], ["Ga", 0.8333, 0.6667, 0.2183], ["Ga", 0.8333, 0.1667, 0.2183], ["N", 0.1667, 0.6667, 0.2318], ["N", 0.3333, 1.0, 0.2318], ["N", 0.1667, 0.1667, 0.2318], ["N", 0.3333, 0.5, 0.2318], ["N", 0.5, 0.8333, 0.2318], ["N", 0.5, 0.3333, 0.2318], ["N", 0.6667, 0.6667, 0.2318], ["N", 0.8333, 1.0, 0.2318], ["N", 0.6667, 0.1667, 0.2318], ["N", 0.8333, 0.5, 0.2318], ["N", 0.0, 0.8333, 0.2318], ["N", 1.0, 0.3333, 0.2318], ["H", 0.3333, 1.0, 0.2532], ["H", 0.1667, 0.1667, 0.2532], ["H", 0.3333, 0.5, 0.2532], ["H", 0.5, 0.8333, 0.2532], ["H", 0.6667, 0.6667, 0.2532], ["H", 0.6667, 0.1667, 0.2532], ["H", 0.8333, 0.5, 0.2532], ["H", 0.0, 0.8333, 0.2532], ["H", 1.0, 0.3333, 0.2532], ["O", 0.6499, 0.1866, 0.6597], ["Y", 0.9511, 0.4969, 0.836], ["O", 0.1311, 0.8749, 0.8609], ["O", 0.9036, 0.7776, 0.7869], ["O", 0.7998, 0.368, 0.9178], ["O", 0.4525, 0.5455, 0.9065], ["P", 0.6607, 0.7549, 0.6483], ["O", 0.7752, 0.7789, 0.9194], ["O", 0.1055, 0.235, 0.8838], ["O", 0.6777, 0.7916, 0.9643], ["P", 0.9923, 0.2784, 0.8902], ["P", 0.4993, 0.3393, 0.9531], ["O", 0.8721, 0.7979, 0.8655], ["O", 0.2222, 0.9334, 0.726], ["O", 0.7337, 0.4309, 0.8267], ["P", 0.528, 0.635, 0.7014], ["P", 0.9988, 0.1525, 0.6372], ["O", 0.1303, 0.2865, 0.6266], ["P", 0.0294, 0.3506, 0.9508], ["O", 0.9592, 0.8116, 0.7283], ["Y", 0.9359, 0.5825, 0.921], ["O", 0.1253, 0.6878, 0.6578], ["O", 0.621, 0.3188, 0.9633], ["O", 0.7244, 0.3816, 0.6259], ["O", 0.6441, 0.7963, 0.761], ["O", 0.3961, 0.0584, 0.6734], ["O", 0.1789, 0.8849, 0.6255], ["O", 0.188, 0.3855, 0.7858], ["O", 0.4828, 0.2308, 0.8288], ["O", 0.6035, 0.3116, 0.7834], ["P", 0.3841, 0.7672, 0.8442], ["O", 0.587, 0.8701, 0.9018], ["O", 0.0188, 0.8335, 0.6675], ["O", 0.962, 0.204, 0.7644], ["O", 0.2884, 0.6375, 0.6294], ["O", 0.1614, 0.9408, 0.7979], ["O", 0.2767, 0.4111, 0.8482], ["Y", 0.7518, 0.6826, 0.7535], ["O", 0.352, 0.2983, 0.8846], ["P", 0.9655, 0.163, 0.7329], ["P", 0.4832, 0.4368, 0.8961], ["O", 0.3041, 0.2644, 0.666], ["O", 0.5074, 0.7375, 0.8441], ["O", 0.6358, 0.0484, 0.9686], ["P", 0.0907, 0.7966, 0.7316], ["O", 0.9468, 0.671, 0.6241], ["Y", 0.2955, 0.0212, 0.8341], ["O", 0.3554, 0.7866, 0.8775], ["O", 0.5548, 0.2427, 0.7336], ["O", 0.4138, 0.9037, 0.8314], ["P", 0.4185, 0.3107, 0.6451], ["P", 0.5029, 0.7762, 0.7524], ["O", 0.5405, 0.9557, 0.6823], ["P", 0.1511, 0.568, 0.646], ["O", 0.9385, 0.9395, 0.9598], ["Y", 0.4438, 0.024, 0.7187], ["O", 0.9942, 0.3757, 0.8687], ["O", 0.3841, 0.8681, 0.9275], ["P", 0.6907, 0.3429, 0.6566], ["O", 0.078, 0.6769, 0.7141], ["P", 0.5878, 0.3654, 0.8148], ["O", 0.7751, 0.4687, 0.7455], ["O", 0.1563, 0.3513, 0.9634], ["P", 0.507, 0.0334, 0.6605], ["Y", 0.66, 0.733, 0.8795], ["O", 0.9703, 0.2809, 0.7138], ["P", 0.8074, 0.8018, 0.9499], ["Y", 0.9289, 0.9374, 0.6933], ["Y", 0.9327, 0.4582, 0.7178], ["O", 0.5093, 0.4733, 0.9643], ["P", 0.4662, 0.8954, 0.8984], ["O", 0.8324, 0.678, 0.9608], ["O", 0.9611, 0.3554, 0.8042], ["O", 0.3917, 0.6655, 0.7709], ["O", 0.493, 0.9073, 0.7493], ["O", 0.0106, 0.4725, 0.9622], ["O", 0.8667, 0.1557, 0.6278], ["O", 0.0282, 0.475, 0.627], ["O", 0.4426, 0.4385, 0.6279], ["O", 0.606, 0.4995, 0.8766], ["O", 0.3261, 0.6806, 0.9624], ["P", 0.046, 0.7929, 0.792], ["O", 0.8022, 0.4255, 0.6776], ["O", 0.8422, 0.0215, 0.7265], ["O", 0.8592, 0.1498, 0.8977], ["O", 0.4772, 0.7208, 0.7195], ["O", 0.5273, 0.6725, 0.6694], ["O", 0.1888, 0.808, 0.9612], ["O", 0.5138, 0.0469, 0.8931], ["O", 0.5573, 0.3559, 0.6633], ["O", 0.3987, 0.1936, 0.625], ["O", 0.0403, 0.6862, 0.8123], ["O", 0.9529, 0.6237, 0.8737], ["O", 0.154, 0.4932, 0.6723], ["O", 0.2578, 0.6381, 0.833], ["P", 0.0443, 0.3621, 0.7786], ["O", 0.5177, 0.3553, 0.9207], ["P", 0.2326, 0.2761, 0.8625], ["O", 0.5565, 0.4665, 0.7526], ["O", 0.0436, 0.4589, 0.7562], ["O", 0.765, 0.8827, 0.6645], ["O", 0.0902, 0.7499, 0.7629], ["O", 0.0581, 0.369, 0.9188], ["P", 0.9958, 0.7843, 0.8766], ["P", 0.2582, 0.7419, 0.9433], ["P", 0.0613, 0.7747, 0.6439], ["O", 0.4159, 0.4849, 0.7044], ["O", 0.9971, 0.0221, 0.6251], ["O", 0.0173, 0.8055, 0.9083], ["O", 0.487, 0.9835, 0.6301], ["O", 0.0111, 0.1475, 0.669], ["O", 0.1014, 0.163, 0.7248], ["P", 0.6168, 0.3703, 0.7526], ["O", 0.5966, 0.8014, 0.6247], ["O", 0.6784, 0.6805, 0.709], ["O", 0.1979, 0.1506, 0.8457], ["O", 0.3611, 0.2085, 0.9612], ["Y", 0.6971, 0.1593, 0.925], ["Y", 0.1974, 0.337, 0.6928], ["Y", 0.3709, 0.5335, 0.8086], ["O", 0.5346, 0.4684, 0.8111], ["O", 0.7126, 0.6631, 0.6364], ["O", 0.1613, 0.645, 0.9217], ["O", 0.8943, 0.2132, 0.9573]]}, "definitions": "The barrier for holes is the channel's valence edge less the insulator's, and that for electrons is the insulator's conduction edge less the channel's. By our own rule, the glass's valence edge passes over one filled level for every 20 anions, which in oxides usually puts it 0.2 to 0.7 eV under the highest, and with nitrogen can put it further. Its conduction edge passes over up to as many empty levels that are spread over fewer than ten atoms.", "run_times": ["r²SCAN and HSE06 on the channel's crystal (4 atoms): 11 s on 16 vCPUs (Intel Xeon).", "melt, quench and vibrations of the glass with PET-MAD, 6 runs (109 atoms): 1,951 to 2,861 s each on 4 vCPUs (AMD EPYC).", "r²SCAN relaxation of the glass in the DFT code, 6 runs (109 atoms): 300 to 1,127 s each on 16 vCPUs (AMD EPYC, Intel Xeon).", "levels of the glass in the DFT code, once with HSE06 and twice with dielectric-dependent PBE0, 6 runs (109 atoms): 216 to 643 s each on 16 vCPUs (AMD EPYC, Intel Xeon).", "melt and quench of the insulator on the channel with PET-MAD, 10 runs (292 atoms): 1,308 to 1,960 s each on 16 vCPUs (AMD EPYC).", "r²SCAN relaxation of the stack in the DFT code, 10 runs (382 atoms): 491 to 900 s each on 16 vCPUs (AMD EPYC, Intel Xeon)."]}